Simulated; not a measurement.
{"formula": "NaMnHfS4", "space_group": "Cm", "property": "plasma frequency and Fermi velocity", "method": {"name": "r²SCAN", "program": "The DFT code and BoltzTraP2 26.3.1", "known_error": "In our tests on 28 metals, its plasma frequencies missed the measured ones by 13% in the median and were mostly too high, most of all in the magnets Fe and FeSn, at 1.7 and 2.6 times the measured."}, "notes": ["BoltzTraP2 interpolated the bands from 2831 irreducible k-points. The sums over the Fermi surface are at 300 K, without spin–orbit coupling. The plasma frequency is Drude's, unscreened. All electrons are taken to have one mean free path λ, which isn't calculated. Correlations that make electrons heavier are left out.", "These are the figures of the magnetic order that is given, and can change much with that order.", "The remaining notes are on the crystal's structure and ground state.", "r²SCAN can give a metal moments that are too large, or that the real one lacks, and can choose the wrong order."], "caution": "Some of these results are doubtful; see the notes after them.", "values": {"plasma_frequency_eV": 1.11, "rms_fermi_velocity_1e5_m_per_s": 2.4, "resistivity_times_mean_free_path_1e-16_ohm_m2": 103, "lowest_plasma_frequency_eV": 0.4, "highest_plasma_frequency_eV": 1.33, "resistivity_times_mean_free_path_along_best_axis_1e-16_ohm_m2": 71.4, "resistivity_times_mean_free_path_along_worst_axis_1e-16_ohm_m2": 565, "spin_polarisation_of_current_percent": 100}, "structure": {"cell": {"a": 13.861, "b": 3.664, "c": 6.13, "beta": 95.76}, "sites": [["Na", "2a", 0, 0, 0], ["Mn", "2a", 0.2523, 0, 0.1061], ["Hf", "2a", 0.7489, 0, 0.5952], ["S", "2a", 0.148, 0, 0.3996], ["S", "2a", 0.3517, 0, 0.8033], ["S", "2a", 0.649, 0, 0.9153], ["S", "2a", 0.8531, 0, 0.2894]], "relaxed_in": "r²SCAN", "starting_structure": "a calculated one, made by putting other elements into a structure from the Materials Project or the Crystallography Open Database and relaxing it with the learned potential PET-OMat"}, "ground_state": {"method": "r²SCAN", "program": "dft", "energy_above_hull_meV_per_atom": 35, "magnetic_order": "ferromagnetic", "kind_of_order_is_decided_in_this_method": false}, "notes_on_the_results": {"notes": ["The plasma frequency is 0.40 eV at 2° from the normal to the bc plane and 1.33 across that direction, with a root mean square of 1.11.", "The resistivity times λ is 71.4 × 10⁻¹⁶ Ω m² at 2° from c, 75.1 along b and 565 at 2° from the normal to the bc plane, with a harmonic mean of 103.", "The mean plasma frequency is 1.11 eV for the majority spin and 0.00 eV for the minority spin, which add in squares. In these sums the two spins have 0.18 and 0.00 states per eV and atom. With one relaxation time, the current's spin polarisation is 100%, in favour of the majority spin.", "In this method it has few carriers, whose number rests on a slight overlap of the bands, so these figures are only rough.", "The remaining notes are on the crystal's structure and ground state.", "The magnetic order is undecided, since the lowest states are too close to rank with confidence.", "The ground state's bands, in r²SCAN, touch or overlap only slightly, and that functional can close a real gap."]}, "run_times": {"this_property": ["r²SCAN single point with band energies, 9 runs (7 atoms, 640 k-points, spin-polarised): from 17 s (bands at 320 k-points) to 62 s (bands at 943 k-points) on 16 vCPUs, summing to 6.0 min.", "BoltzTraP2, band interpolation and Boltzmann transport, 4 runs (7 atoms, 2 bands): from 2 s (148 irreducible k-points) to 64 s (2,831 irreducible k-points) on 4 vCPUs (AMD EPYC), summing to 74 s.", "Together these used 1.7 vCPU-hours."]}}